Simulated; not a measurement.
{"formula": "Bi2O2(SeO3)", "space_group": "Aem2", "property": "point defect", "of": {"defect": "Pb on Bi's site", "site": ["Bi", "4c", 0.379, 0.25, 0.4682]}, "method": {"name": "HSE06 supercell at one k-point, with the atoms held where r²SCAN+rVV10 left them after a search in PBEsol, and corrected for its size", "program": "VASP 6.6.1, with our DFT code for the band gap and the permittivities, and pydefect 0.10.1 for the correction", "known_error": "Only two deep acceptors' levels were checked, which were 0.06 and 0.13 eV deeper than measured."}, "notes": ["Spin–orbit coupling is left out, and could move a level in the 6p shell of Pb by half an eV or more, though hardly one in its 6s shell.", "Only the nearest neighbours are listed, so longer bonds may be left out.", "In such a compound of Bi, HSE06's gap may be too wide as well as too narrow, and the levels' depths err with it.", "The remaining notes are on the crystal's structure and ground state.", "Without spin–orbit coupling, a wide gap in r²SCAN+rVV10 of an oxide of Bi is typically within about 10% of the measured edge of absorption.", "With spin–orbit coupling a gap in r²SCAN+rVV10 is usually too narrow, so it needn't be nearer the real one than the gap without."], "caution": "Some of these results are doubtful; see the notes after them.", "values": {"host_band_gap_eV": 4.06, "stable_charges": null, "transition_levels": [{"charges": "+1/-1", "above_valence_band_eV": null, "below_conduction_band_eV": null}]}, "structure": {"cell": {"a": 11.324, "b": 16.244, "c": 5.475}, "sites": [["Bi", "4c", 0.1193, 0.25, 0], ["Bi", "4c", 0.379, 0.25, 0.4682], ["Bi", "8d", 0.1113, 0.0851, 0.4653], ["Se", "8d", 0.3599, 0.0852, 0.9533], ["O", "4a", 0, 0, 0.2499], ["O", "4c", 0.2045, 0.25, 0.3635], ["O", "8d", 0.0109, 0.1625, 0.1958], ["O", "8d", 0.2301, 0.0548, 0.0796], ["O", "8d", 0.3029, 0.1565, 0.7525], ["O", "8d", 0.4221, 0.1452, 0.1732]], "relaxed_in": "r²SCAN+rVV10", "starting_structure": "a measured one from the Crystallography Open Database"}, "ground_state": {"method": "r²SCAN+rVV10", "program": "our DFT code", "energy_above_hull_meV_per_atom": 0, "magnetic_order": "none"}, "notes_on_the_results": {"notes": ["Charges from +1 to −1 were calculated, in a supercell of 96 atoms whose images lie 11.3 Å apart. There, at one mean-value k-point, away from Γ, VASP relaxed nine defect structures with PBEsol, and then, with r²SCAN+rVV10, the best at each charge that the defect held. A relaxation stops, often at its first step in the second functional, once it is predicted to gain under 4 meV more in the first or 8 meV in the second, and that gain is counted. One that runs out of steps may have up to 50 meV left. The size correction (after Kumagai and Oba) uses a static permittivity taken as 14 to 117 by axis. In our DFT code's perturbation theory with r²SCAN a polar vibration is too near zero in frequency to fix the permittivity, and that vibration is taken as real and very soft. Of three sites it is on the one that is lowest at a charge of −1, by 0.18 and 0.18 eV in PBEsol. Its other charges were started only there, and on another site its levels may differ.", "VASP then ran HSE06 on four of the defect's structures and on the perfect cell, with the atoms held. Those are the states that were stable in r²SCAN or might become so, and the hybrid hasn't tested any other charge. The valence-band top is the perfect cell's highest level, moved by r²SCAN's step from its k-point to the true top, and the gap of 4.1 eV is HSE06's by our DFT code. These values leave out spin–orbit coupling, which narrows the ground state's gap by 0.34 eV.", "The study in r²SCAN has these doubts. At a charge of +1, but for the move of the valence-band top to HSE06's, holes are bound hardly more deeply than in the perfect crystal, if at all, and may lie on the host. So that charge isn't counted. Whether a charge more positive than −1 is stable isn't known, since that turns on an energy that this method can't give. The hybrid ran only on its structures, so a level beside a charge of +1 isn't settled here either.", "As the Fermi level rises through the gap, the defect's charge seems to go from +1 to −1. (+1/−1) isn't settled, and came out 0.82 eV above the valence-band top and 3.24 eV below the conduction-band bottom. It takes more than one electron at once (negative U), and there the charge 0 lies 0.15 eV higher.", "Counting from the valence-band top, the study from r²SCAN+rVV10's energies, in the same gap, has (+1/−1) at 0.85 eV. Not all of that study's levels are settled.", "At a charge of −1, it has 5 O at 2.20 to 2.54 Å, where Bi had 5 O at 2.06 to 2.40 Å. At a charge of +1, it has 7 O at 2.08 to 2.48 Å, where Bi had 5 O at 2.06 to 2.40 Å.", "The remaining notes are on the crystal's structure and ground state.", "The ground state's band edges weren't searched for again with spin–orbit coupling, so its gap with that may be too wide."]}, "run_times": {"this_property": ["Our DFT code, r²SCAN single point, 2 runs (32 atoms): 33 s (24 k-points) and 1.7 min (96 k-points) on 4 vCPUs (Intel Xeon 6975P-C).", "Our DFT code, r²SCAN single point with band energies, 4 runs (32 atoms): from 38 s (24 k-points, bands at 15 k-points) to 1.9 min (24 k-points, bands at 50 k-points) on 4 vCPUs, summing to 4.9 min.", "Our DFT code, HSE06 single point with band energies (32 atoms, 12 k-points, bands at 3 k-points): 2.4 min on 16 vCPUs (AMD EPYC).", "Our DFT code, r²SCAN DFPT Γ-point phonons, permittivity and Born charges with their ground state (32 atoms, 24 k-points, further k-points of its own for the field's response): 2.2 min on 16 vCPUs (AMD EPYC).", "Our DFT code, r²SCAN DFPT Γ-point phonons with their ground state (32 atoms, 80 k-points): 7.8 min on 16 vCPUs (Intel Xeon).", "pydefect, finite-size charge corrections, 18 runs: 2 to 5 s each on 4 vCPUs, summing to 48 s.", "Its runs, timed or not, include those on the perfect crystal, and the semilocal search for the defect's structures."]}}